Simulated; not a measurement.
{"title": "Selective deposition: a molecule's loss from a full layer of SiMe₂(C₂H₄CF₃)(NMe₂) [(dimethylamino)dimethyl(3,3,3-trifluoropropyl)silane] on methylated amorphous SiO₂ (a model of SiOCH), with 2.8 Si–CH₃ and 1.4 OH per nm², by heat", "notation": "A star marks what is bound to the surface. Where an atom or a bond is called the face's, it may be the layer's.", "scope": "Only a few sorts of loss were searched, and “the by-product” is whatever leaves the layer. The molecule's going back as it came isn't among them. A step that takes a proton of the face's was tried only for a molecule with one nearby. No other isomer of what leaves was searched.", "series": [{"series": "Selective deposition: a molecule's loss from a layer of SiMe₂(C₂H₄CF₃)(NMe₂) [(dimethylamino)dimethyl(3,3,3-trifluoropropyl)silane] on each surface, by heat", "what_changes": "the surface"}, {"series": "Selective deposition: a molecule's loss from a layer of each inhibitor on methylated amorphous SiO₂ (a model of SiOCH), with 2.8 Si–CH₃ and 1.4 OH per nm², by heat", "what_changes": "the inhibitor"}], "method": {"slab": "The slab was cut from a glass that the learned potential PET-MAD-S 1.6 quenched from the melt, and that r²SCAN+rVV10 relaxed to zero stress. Its lower part is held, and the cut bonds there are capped with H or OH. That potential chose which silanols to condense, and CH₃ then took the place of four of the six OH that were left. One OH lies in the open, and the other is sheltered, on a Si that also bears a CH₃. r²SCAN+rVV10 relaxed that, and found none of a learned potential's annealed forms lower. It carries a layer of SiC₅H₁₀F₃ from SiMe₂(C₂H₄CF₃)(NMe₂), held by Si–O bonds, in place of some of the face's H (SiMe₂(C₂H₄CF₃)(NMe₂) + H* → SiC₅H₁₀F₃* + C₂H₇N), with 1 in the cell, or 0.7 per nm². Learned potentials proposed that packing, and it's full by our own criterion. For each sort of loss up to three molecules were tried, from the half that the potential finds better held (or the nearest pairs, for a disulfide), and the easiest is given. A weaker one may go sooner, and the last ones later. For this record DFT relaxed all but the 34 held atoms of the slab's 127 (Si₃₀C₉H₂₉O₅₆F₃), in a periodic cell of 12.05 by 12.04 Å at 91° (1.45 nm²) that is 30 Å high.", "dft": "Plane-wave PAW DFT, with a cutoff of 570 eV (around which the plane waves fade out), the Γ point alone, Gaussian smearing of 0.01 eV and a dipole correction. Each gas is one molecule in a box, at the same cutoff. Structures were converged on r²SCAN+rVV10's own forces, to 0.03 eV/Å unless a doubt says otherwise, by our optimiser, in which a learned potential only chooses the next point. Each energy is then a single point with a search for lower electronic states, magnetic ones included. The values in HSE06-D3(BJ), optB88-vdW, rev-vdW-DF2 and ωB97M-V are such single points on r²SCAN+rVV10's structures, and not those methods' own minima or saddles.", "search_for_reactions": "The sorts of reaction were chosen by rule, from the molecule's groups and the face's sites. Each was searched with the potential PET-MAD (PET-MAD-S 1.6, learned from r²SCAN without spin), with D3(BJ) added, from many conformers at a few sites of each kind, by climbing from half-made bonds and by driving them. DFT followed the likeliest paths of the likeliest sorts, going by their tops and by how firmly their products are held. A product is its own path's, and a lower one may lie at another site. No barrier was searched for between the layer and a path's own start. A lower path, or another reaction altogether, may exist.", "warnings": "The optimiser's points go through the program's interface for dynamics, which can warn of a trajectory's energy whenever the search jumps to an unrelated structure. A real change of electronic state at a given structure shows against its single point, and is then listed as a doubt.", "states": "All of these are r²SCAN+rVV10's, unless a key names another method. An atom's number is its place in the cell, and a bonded neighbour is any atom within about 1.3 times the sum of the covalent radii, which at a saddle can be a mere contact. Energies count from the surface before the step, with any arriving gas far away. A slab's gap and edges are those of the whole thin slab at its k-points, surface states and underside included, so they aren't the material's own. Where a molecule has no bound empty level, its LUMO is a state of its box. The dipole is the whole cell's, and is positive where its positive end is on top. Positions are those of the molecule and the atoms that hold it, with the vacuum along +z."}, "known_errors": ["This method's transition states missed our check against measurements: r²SCAN+rVV10 put 18 of 19, mostly of small molecules on silicon and metals, lower against the gas than experiments do, and was off by 0.38 eV on average (76% of their mean size, or 3.7 decades in a rate at 250 °C), and rev-vdW-DF2 by 0.30 eV (59%). A second check judged r²SCAN+rVV10's mean errors by pass marks that we fixed beforehand. Its measurements are mostly of small molecules, and its desorptions mostly of weakly bound ones, near 200 K. The 55 free-energy barriers to desorption from metals were 22% off, mostly too high, which passes, but is no better than guessing one value for all (rev-vdW-DF2 was 30% off, mostly too low, and misses). Without Au and Ag r²SCAN+rVV10's error is 32%, which would miss. The 31 on bare oxides and graphite were 18% off, which passes (rev-vdW-DF2 was 29% off, and misses). The 20 prefactors of desorption were 1.5 decades off, mostly too high, which only just passes, but is no better than guessing one value for all. The 16 free-energy barriers to a first reaction on metals were 26% off, mostly too low, which misses (rev-vdW-DF2 was 26% off, mostly too low, and misses). The 14 free-energy barriers to a layer's decomposition on metals were 51% off, mostly too high, which misses, and is no better than guessing one value for all (rev-vdW-DF2 was 50% off, and misses). The worst was four times too high, in a perfect layer that left its fragments no free site, and 3 more layers gave no value. The 10 chances that a precursor reacts at a collision were 4.2 decades off, too high in 8, which misses, and is no better than guessing one value for all (rev-vdW-DF2 was 4.0 decades off, too high in 8, and misses). About half of those references are our estimates from the dose that saturates a face, whereas the calculation is for its best site. The 12 chances that H₂ or CH₄ reacts at a collision with a metal were 1.6 decades off, too high in 12, which passes (rev-vdW-DF2 was 1.0 decades off, too high in 10, and passes). The 43 full layers' densities were 27% off, which misses. On metals the outcome was right for 42 of 43 molecules that react on heating, and 18 of 27 that leave whole, which misses. Another 5 of its slowest cases hadn't ended. No rate was checked for a precursor of Mo, Ru or Hf, on a native oxide, or for any precursor on a layer.", "Outside the rates, energies are electronic ones, extrapolated to no smearing, with no zero-point, thermal or entropy terms and no spin–orbit coupling. They hold for this slab and coverage, and the slab's size wasn't varied for this case.", "The layer is one small, perfect patch, and its neighbours' rearranging adds noise to every energy. A molecule beside a gap, a step or an earlier loss may go much sooner. One that has made further bonds to the face or to its neighbours, which this layer leaves out, may go much later.", "These are calculated steps on ideal slabs, and no forecast of whether or where a film grows, even where the methods agree. A rule that we built on such steps called 22 of 50 published cases of selective deposition rightly (44%), where always saying “no selectivity” gets 25.", "The SiOCH slab may not be in its lowest form. "], "doubts": ["This is one patch of 1.5 nm² of one glass, whose sites differ from each other and from other patches'. It has strained small rings, and hollows about 5 Å deep. Its methyls are all on top, where a real low-k film also has them inside, and often pores."], "reactions": [{"sort": "leaving with a proton of the face's", "equation": "C₅H₁₀F₃OSi* + H* → C₅H₁₁F₃OSi", "reacting_bonds": {"where_the_path's_search_began": "with the proton of an OH bonded to one Si, for the first molecule that was tried", "bonds_to_form": ["H108–O106", "O107–Si71"], "bonds_to_break": ["O107–H108", "O106–Si71"]}, "outcome": "No saddle was found, and the barrier is unknown.", "doubts": ["Some of these results are doubtful; see the notes after them."], "states": [{"state": "the path's start", "is": "a minimum", "energy_eV": 0.17, "lengths_Å": {"H108–O106": 4.13, "O107–Si71": 3.76, "O107–H108": 0.97, "O106–Si71": 1.6}}, {"state": "the path's end", "is": "no minimum, but the point to which the atoms were dragged", "energy_eV": 6.16, "lengths_Å": {"H108–O106": 0.96, "O107–Si71": 2.2, "O107–H108": 2.18, "O106–Si71": 3.14}, "bonded_neighbours_Å": {"Si71": "O78 1.58, O65 1.61, O66 1.68, O50 2.06, O107 2.20", "O106": "H108 0.96, Si109 1.66", "O107": "Si72 1.72, Si74 1.96, Si71 2.20", "H108": "O106 0.96"}, "bader_charges_e": {"Si71": 3.27, "O106": -1.45, "O107": -1.63, "H108": 0.6}, "gap_eV": {"r²SCAN+rVV10": 5.22, "HSE06-D3(BJ)": 6.17}, "dipole_e_Å": -0.44, "other_bonds_since_the_reactants": "O50–Si71 and Si74–O107 formed"}, {"state": "the leaving gas", "is": "a molecule of SiC₅H₁₁OF₃", "lengths_Å": {"H108–O106": 0.96}, "bonded_neighbours_Å": {"O106": "H108 0.96, Si109 1.66", "H108": "O106 0.96"}, "bader_charges_e": {"O106": -1.43, "H108": 0.59}, "homo_lumo_gap_eV": {"r²SCAN+rVV10": 6.69, "HSE06-D3(BJ)": 7.08}}], "notes_on_the_results": {"doubts": ["The surface after the step isn't the equation's product, since O107–Si71 parted again as it relaxed."]}}], "rates": {"about": "Rates are by transition-state theory, from each named method's energies on r²SCAN+rVV10's structures, with a value for each temperature. The spread is the range of the methods' logarithms. rev-vdW-DF2 and optB88-vdW are close kin, so their agreement shows little. Gases are ideal, with their translation, rigid rotation, symmetry number and spin. Every site is taken to cover 0.2 nm², to match the calculated one, to ignore its neighbours and to trap each molecule that strikes it while it's empty. Desorption follows from that by detailed balance. “At once” marks a constant over kT/h, about 10¹³ s⁻¹, where this theory fails and no spread is given. A reaction's rate is how fast an unreacted site is converted for good, if that were its only reaction. A layer's group that leaves as a molecule counts as lost only once it's in the gas. Tunnelling, other conformers and a weakly bound molecule's free gliding are left out, so the spread isn't the whole error. These are single steps on an ideal face, and not rates of growth.", "celsius": [150, 250, 350, 450], "reactions": [{"equation": "C₅H₁₀F₃OSi* + H* → C₅H₁₁F₃OSi", "note": "No path was found, so it has no rate."}]}, "run_times": ["r²SCAN+rVV10 relaxation, with the learned potential PET-MAD choosing the steps, 2 runs (106 to 127 atoms): 126 to 195 s each on 16 vCPUs (AMD EPYC, Intel Xeon).", "r²SCAN+rVV10 single point, with a search for lower electronic states, 4 runs (106 to 127 atoms): 46 to 221 s each on 16 vCPUs (AMD EPYC, Intel Xeon).", "search for the step's paths with the learned potential PET-MAD and D3(BJ) (127 atoms): 6,074 s on 32 vCPUs (AMD EPYC).", "r²SCAN+rVV10 search for saddles and their ends in the DFT code, with the learned potential PET-MAD choosing the steps (127 atoms): 1,980 s on 16 vCPUs (Intel Xeon).", "r²SCAN+rVV10 relaxation of a molecule in the DFT code, with the learned potential PET-MAD choosing the steps (21 atoms): 68 s on 8 vCPUs (AMD EPYC).", "r²SCAN+rVV10 single point of a molecule in the DFT code, with a search for lower electronic states (21 atoms): 67 s on 8 vCPUs (AMD EPYC).", "rev-vdW-DF2 single point, with a search for lower electronic states, 3 runs (106 to 127 atoms): 74 to 135 s each on 16 vCPUs (AMD EPYC, Intel Xeon).", "optB88-vdW single point, with a search for lower electronic states, 3 runs (106 to 127 atoms): 47 to 173 s each on 16 vCPUs (AMD EPYC, Intel Xeon).", "HSE06-D3(BJ) single point, with a search for lower electronic states, 3 runs (106 to 127 atoms): 238 to 333 s each on 16 vCPUs (AMD EPYC, Intel Xeon).", "ωB97M-V single point, with a search for lower electronic states, 3 runs (106 to 127 atoms): 467 to 1,568 s each on 16 vCPUs (AMD EPYC, Intel Xeon).", "search for the lowest product with the learned potential PET-MAD and D3(BJ) (127 atoms): 310 s on 32 vCPUs (AMD EPYC).", "rev-vdW-DF2 single point of a molecule in the DFT code, with a search for lower electronic states (21 atoms): 48 s on 8 vCPUs (AMD EPYC).", "optB88-vdW single point of a molecule in the DFT code, with a search for lower electronic states (21 atoms): 49 s on 8 vCPUs (AMD EPYC).", "HSE06-D3(BJ) single point of a molecule in the DFT code, with a search for lower electronic states (21 atoms): 57 s on 16 vCPUs (Intel Xeon).", "ωB97M-V single point of a molecule in the DFT code, with a search for lower electronic states (21 atoms): 105 s on 16 vCPUs (AMD EPYC)."]}